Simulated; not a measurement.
{"formula": "Li2AgIrCl8", "space_group": "P-1", "property": "magnetic ordering temperature, exchange couplings and magnons", "method": {"name": "r²SCAN linear response, with a classical Monte Carlo", "program": "The DFT code and UppASD 6.0.2"}, "notes": ["These values belong to the calculated collinear order, which may well not be the real one, and another order would have others.", "The spins are turned slightly, with all the electrons free to relax, and the energy is mapped on E = −Σ J e·e over pairs of unit vectors, so a positive J favours parallel spins.", "The model leaves out anisotropy, which can hold a collinear order against a small gain.", "The Curie–Weiss temperature is much rougher than an ordering temperature, and can have the wrong sign where couplings compete.", "A coupling's neighbours are the number of such pairs that an atom of its first site has, on average.", "The values leave out spin–orbit coupling.", "The remaining notes are on the crystal's structure and ground state.", "Without a U, r²SCAN can turn an insulating oxide or halide with moments into a metal.", "r²SCAN can give a metal moments that are too large, or that the real one lacks, and can choose the wrong order."], "caution": "Some of these results are doubtful; see the notes after them.", "values": {"curie_temperature_K": null, "mean_field_temperature_K": null, "curie_weiss_temperature_K": 29, "model_keeps_the_order": false, "magnon_bandwidth_meV": null, "mean_spins_with_what_they_induce_μB": {"Ir": 0.51}, "chief_couplings": [{"pair": "Ir–Ir", "distance_Å": 5.95, "neighbours": 2, "J_meV": 1.84}, {"pair": "Ir–Ir", "distance_Å": 6.21, "neighbours": 2, "J_meV": 1.58}, {"pair": "Ir–Ir", "distance_Å": 7.65, "neighbours": 2, "J_meV": -0.42}, {"pair": "Ir–Ir", "distance_Å": 7.74, "neighbours": 2, "J_meV": 0.78}, {"pair": "Ir–Ir", "distance_Å": 10.15, "neighbours": 2, "J_meV": 0.1}, {"pair": "Ir–Ir", "distance_Å": 12.33, "neighbours": 2, "J_meV": -0.15}]}, "structure": {"cell": {"a": 5.945, "b": 6.209, "c": 7.649, "alpha": 85.01, "beta": 84.28, "gamma": 79.06}, "sites": [["Li", "2i", 0.4436, 0.4493, 0.2597], ["Ag", "1a", 0, 0, 0], ["Ir", "1b", 0, 0, 0.5], ["Cl", "2i", 0.1794, 0.1404, 0.7079], ["Cl", "2i", 0.2235, 0.151, 0.2717], ["Cl", "2i", 0.2751, 0.6769, 0.5088], ["Cl", "2i", 0.292, 0.6779, 0.0002]], "relaxed_in": "r²SCAN", "starting_structure": "a calculated one from the Alexandria database"}, "ground_state": {"method": "r²SCAN", "program": "dft", "energy_above_hull_meV_per_atom": 24, "magnetic_order": "ferromagnetic", "kind_of_order_is_decided_in_this_method": false}, "notes_on_the_results": {"notes": ["No d or f shell in it has a moment of over 0.25 μB, so the model takes the atoms with the largest moments for its spins. Such moments needn't act as rigid spins, so its temperatures may be far off.", "An oxide or a halide without a gap is often a false metal, whose couplings can be far from the real crystal's.", "In this calculation it is a metal.", "All of one atom's couplings add up to: Ir +7.49 meV. The model fades them out between 12 and 24 Å, and each sum is of the faded ones, though the chief couplings are given whole.", "Cooled in UppASD, the model ends in another collinear order, 0.23 meV per spin below this order. That gain is 5.9% of the cooled state's energy. In that state the Ir–Ir pairs at 7.65 Å that are parallel in this order have a mean cosine of −1.00, and the Ir–Ir pairs at 10.15 Å that are parallel in this order have a mean cosine of −1.00.", "In a classical Monte Carlo (UppASD) the cooled state orders at 18 K, against 31 K in mean field. Since that state isn't the collinear order that was calculated, neither of its temperatures is given as a value. Couplings from small turns may not hold so far from the calculated order, so they suggest only that turning some spins would lower it. Moments this small change their size as they turn, which the model leaves out, so the temperatures may be wrong by a factor of two or more.", "The response is on a k-mesh of 400 points, with a smearing of 0.1 eV.", "A metal's distant couplings converge slowly. In our test on 142 metals of up to 16 atoms, by the force theorem, a k-mesh 1.5 times as fine, with the couplings faded out by 36 Å, changed the mean-field temperature by a median 1%. It changed those stiffnesses and magnon speeds that we would give as values by a median 3%, and one in ten by over 14%, and it reversed the order's stability against small turns in 9 of the metals.", "The remaining notes are on the crystal's structure and ground state.", "The magnetic order is undecided, since the lowest states are too close to rank with confidence.", "The moments vanish in a run with spin–orbit coupling, so the magnetic order that is given may exist only without it."]}, "run_times": {"this_property": ["r²SCAN single point (12 atoms, 60 k-points, spin-polarised, light settings): 26 s on 16 vCPUs (Intel Xeon).", "r²SCAN single point with exchange couplings (12 atoms, 400 k-points, spin-polarised): 4.3 min on 16 vCPUs (Intel Xeon).", "UppASD, classical Heisenberg Monte Carlo temperature scan with the model's ground state (1 spin and 100 couplings per cell, supercells of some thousands of spins): 3.6 min on 2 vCPUs (AMD EPYC).", "Together these used 83 vCPU-minutes."]}}